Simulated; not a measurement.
{"formula": "Mn3Ge", "space_group": "Pm-3m", "property": "dilute substitutional solute", "of": {"solute": "Te"}, "method": {"name": "r²SCAN supercell, relaxed in a fixed cell and corrected for its strain", "program": "dft", "known_error": "In pure non-magnetic metals, plain r²SCAN missed 22 measured heats of solution by 0.13 eV on average and up to 0.5, 32 changes of volume by 0.6 Å³ and up to 3.8, with transition metals' the worst, and 18 bindings with a vacancy by 0.07 eV and up to 0.2, and all three heats at saturation were 0.3 to 0.7 eV too high; no compound was checked; no magnet was checked in this functional."}, "notes": ["One atom of Te took the place of one of Ge or Mn in an antiferromagnetic supercell of 64 atoms that repeats every 10.7 Å, and the atoms were relaxed in the fixed cell. Each of three unlike sites was calculated.", "The remaining notes are on the crystal's structure and ground state.", "A real form can lie above another if it is made at high pressure or temperature. DFT can also misrank two forms, as r²SCAN puts rutile above anatase, and hcp Co above bcc.", "A non-collinear magnetic order, of which none was calculated, may be lower.", "r²SCAN can give a metal moments that are too large, or that the real one lacks, and can choose the wrong order.", "r²SCAN's large moments on Mn made several metals' volumes over 5% too large in our tests."], "caution": "The crystal's structure or ground state is in some doubt; see the notes after the results.", "structure": {"cell": {"a": 3.809}, "sites": [["Mn", "3c", 0, 0.5, 0.5], ["Ge", "1a", 0, 0, 0]], "relaxed_in": "r²SCAN", "starting_structure": "a calculated one from the Materials Project"}, "values": {"replaces": "Ge", "heat_of_solution_from_its_element_eV": 0.4, "chemical_potential_of_the_replaced_atom_for_that_heat_from_its_element_eV": -0.48, "heat_of_solution_at_saturation_eV": 1.57, "change_of_volume_Å3_per_solute_atom": 11.5}, "ground_state": {"method": "r²SCAN", "program": "dft", "energy_above_hull_meV_per_atom": 21, "magnetic_order": "antiferromagnetic"}, "notes_on_the_results": {"notes": ["Its heat of solution on Ge is 0.40 eV, counted from trigonal Te (space group P3_121). By these energies the host lies above a mixture of other phases, and so can't grow in equilibrium. The conditions that those would set stand in for its growth, with a chemical potential, counted from the element at 0 K, of −0.48 eV for Ge. The heat would be 2.01 eV on Mn and 2.09 eV on Mn. At saturation the heat on Ge is 1.57 eV, with chemical potentials, counted from the elements at 0 K, of −1.17 eV for Te and −0.48 eV for Ge, in equilibrium with solid Mn₄Ge from our own calculations, solid Mn₅Ge₂ from the Materials Project and solid MnTe from our own calculations. That heat depends on how stable solid Mn₄Ge and solid MnTe really are, for which only a predicted structure was used. The higher the heat at saturation, the less dissolves. The host lies 21 meV per atom above its competing phases of other formulas, and is taken as level with them for the chemical potentials, which is a convention: setting them by the host and some of those phases could move a heat by many times that much.", "With the Te on Ge, relaxing moves the nearest atoms: 12 Mn by 0.07 Å outwards on average. The Te ends 0.02 Å off the site, and as nearest neighbours has 12 Mn at 2.73 to 2.79 Å. By the cell's stress and the host's bulk modulus, each atom of Te would swell the crystal by 11.5 Å³, or 83% of a mean atom's volume. For the fixed cell's strain, 0.03 eV has been taken off its energy there. For a large misfit, larger cells changed the heats by up to 0.2 eV in our three tests, and may change them by more. The Te itself has next to no moment. The cell has a net moment of 0.41 μB.", "On Mn the Te would change the volume by +19.8 Å³, and has 8 Mn at 2.70 to 2.73 Å and 4 Ge at 2.92 Å. On Mn it would change the volume by +18.2 Å³, and has 8 Mn at 2.71 to 2.75 Å and 4 Ge at 2.84 to 2.91 Å.", "No site between the atoms was calculated. Each cell was relaxed again after the Te had been pushed 0.3 Å off its place, so that no symmetry could hold it. That gained no more than 0.02 eV. A lower form may still have been missed. Zero-point motion and the entropy of vibrations are left out.", "The remaining notes are on the crystal's structure and ground state.", "Another structure of this formula, one from our own calculations in space group I4/mmm, lies 15 meV per atom below the crystal.", "In its magnetic order, a distortion strains the crystal by up to 1.4% and shifts atoms by up to 0.07 Å, which is averaged out in the structure that is given."]}, "run_times": {"this_property": ["Choice of a supercell: 3 s on 16 vCPUs (AMD EPYC).", "r²SCAN single point, 6 runs (spin-polarised): from 14 s (8 atoms, 1,536 k-points) to 7.6 min (64 atoms, 192 k-points) on 16 vCPUs (AMD EPYC), summing to 18 min.", "r²SCAN relaxation in a fixed cell, 9 runs (64 atoms, 16 k-points, spin-polarised): from 66 s (5 steps) to 4.4 min (6 steps) on 16 vCPUs (AMD EPYC), summing to 22 min.", "Together these used 11 vCPU-hours.", "Its runs, timed or not, include those on the perfect crystal, but not any shared ones behind its elements' energies and its competing phases."]}}